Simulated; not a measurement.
{"formula": "Pb4FeSb6S14", "space_group": "P2_1/c", "property": "a calculation that gave no result", "of": "the electronic and static permittivities, Born charges and optical vibrations at Γ", "method": {"name": "the dielectric response, starting from the crystal as relaxed in r²SCAN+rVV10", "program": "our DFT code", "in_general": "Perturbation theory gives the electronic permittivity and, except in most magnets, the Born charges. Where it can't take the ground state's functional, another stands in. Harmonic vibrations give the ions' part. Against measurements, r²SCAN's electronic permittivity was typically 5% off (HSE06's 2%), at worst 31% high or 66% low, and the top frequency 3%. Across 120 crystals, r²SCAN's static permittivity was typically 4% off below 20, and 21% above. Our DFT code gives the electrons' response and force constants. A repeat uses VASP. Our own scripts take slopes where runs give only forces or Berry phases, impose symmetry and sum rules, find the modes, and apply Gonze and Lee's formulas."}, "notes": ["Its times may leave out other runs that it had begun."], "structure": {"cell": {"a": 4.045, "b": 19.165, "c": 15.622, "beta": 91.82}, "sites": [["Pb", "4e", 0.0343, 0.1389, 0.1778], ["Pb", "4e", 0.0608, 0.2415, 0.4211], ["Fe", "2a", 0, 0, 0], ["Sb", "4e", 0.3751, 0.6598, 0.8722], ["Sb", "4e", 0.3721, 0.5513, 0.1038], ["Sb", "4e", 0.4003, 0.061, 0.8177], ["S", "4e", 0.0135, 0.6039, 0.5808], ["S", "4e", 0.0267, 0.006, 0.2843], ["S", "4e", 0.0487, 0.1033, 0.5015], ["S", "4e", 0.0886, 0.2026, 0.7212], ["S", "4e", 0.4261, 0.7302, 0.451], ["S", "4e", 0.4477, 0.6601, 0.1855], ["S", "4e", 0.4777, 0.5441, 0.4064]], "relaxed_in": "r²SCAN+rVV10", "starting_structure": "a measured one from the Crystallography Open Database"}, "notes_on_the_results": {"notes": ["It was stopped before it finished."]}, "run_times": {"this_calculation": ["Our DFT code, r²SCAN+rVV10 single point with Berry-phase polarisation, with its SCF unconverged, 60 runs (50 atoms, 54 k-points, spin-polarised): 32 min to 1.7 h each on 16 vCPUs, summing to 59 h.", "Our DFT code, r²SCAN+rVV10 single point with Berry-phase polarisation, 69 runs (50 atoms, 54 k-points, spin-polarised): 26 min to 1.8 h each on 16 vCPUs, summing to 68 h.", "Our DFT code, r²SCAN+rVV10 single point with Berry-phase polarisation, 7 runs (50 atoms, 54 k-points, spin-polarised): 41 to 75 min each on 32 vCPUs, summing to 6.3 h.", "Our DFT code, HSE06 single point (50 atoms, 8 k-points, spin-polarised): 8.8 min on 16 vCPUs (Intel Xeon).", "Our DFT code, r²SCAN+rVV10 finite-difference Γ-point phonons with their ground state, with its SCF unconverged (50 atoms, 20 k-points, spin-polarised): 18 min on 16 vCPUs (AMD EPYC).", "Our DFT code, PBEsol+U single point, 3 runs (50 atoms, spin-polarised): from 29 s (8 k-points) to 6.7 min (40 k-points) on 16 vCPUs, summing to 7.6 min.", "Our DFT code, PBEsol+U search for the lowest filling of the orbitals (50 atoms, 4 k-points, spin-polarised, light settings): 43 s on 16 vCPUs (AMD EPYC).", "Our DFT code, r²SCAN+rVV10 finite-difference Γ-point phonons with their ground state (50 atoms, 20 k-points, spin-polarised): 11 h on 16 vCPUs (AMD EPYC).", "Our DFT code, PBEsol+U relaxation (50 atoms, 8 k-points, spin-polarised, 10 steps): 1.7 min on 16 vCPUs (AMD EPYC).", "Our DFT code, PBEsol+U single point with band energies, 2 runs (50 atoms, 40 k-points, spin-polarised): 98 s (bands at 36 k-points) and 2.0 min (bands at 43 k-points) on 16 vCPUs (AMD EPYC).", "Our DFT code, PBEsol+U DFPT Γ-point phonons, permittivity and Born charges with their ground state (50 atoms, 20 k-points, 48-point k-mesh for the field's response in a reduced basis, spin-polarised): 6.1 h on 32 vCPUs (AMD EPYC).", "Together these used 2611 vCPU-hours."]}}